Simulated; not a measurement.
{"formula": "MgCd2RuO6", "space_group": "P2_1/c", "property": "magnetic ground state among collinear orders", "method": {"name": "r²SCAN", "program": "dft", "known_error": "On oxides and halides that come out as metals without a U in our tests, it told rightly whether a magnet has a net moment or is an antiferromagnet in 25 of 44, and gave moments to 32 of 38 that have no magnetic order. Its competing phases and elements may have used any of our builds. Put on one zero, their energies agreed within 0.13 meV per atom in nine of ten, but about one magnetic run in fifty ended in another state."}, "notes": ["The moments are spins alone, and a site's is that within a sphere whose radius is about 0.4 of its atom's shortest bond. That holds only a third to three quarters of a 4d or 5d ion's spin.", "A label such as O1 counts that element's sites, in the structure's order.", "The polarisation is averaged over about 0.1 eV.", "Without a U, r²SCAN can turn an insulating oxide or halide with moments into a metal.", "r²SCAN can give a metal moments that are too large, or that the real one lacks, and can choose the wrong order."], "caution": "Some of these results are doubtful; see the notes after them.", "structure": {"cell": {"a": 5.344, "b": 5.454, "c": 9.333, "beta": 124.68}, "sites": [["Mg", "2a", 0, 0, 0], ["Cd", "4e", 0.2583, 0.0465, 0.7501], ["Ru", "2d", 0.5, 0, 0.5], ["O", "4e", 0.1614, 0.0385, 0.2597], ["O", "4e", 0.2552, 0.6885, 0.0486], ["O", "4e", 0.3719, 0.208, 0.0552]], "relaxed_in": "r²SCAN", "starting_structure": "a calculated one from the Alexandria database"}, "values": {"magnetic_order": "ferromagnetic", "kind_of_order_is_decided_in_this_method": true, "net_moment_μB_per_formula_unit": 2.0, "magnetisation_T": 0.21, "site_moments_μB": {"Ru": 1.13, "O1": 0.06, "O2": 0.07, "O3": 0.05}, "spin_polarisation_at_fermi_level_percent": 100, "whole_band_gap_of_the_insulating_spin_eV": 1.05, "list_of_orders": [{"order": "parallel spins", "energy_meV_per_magnetic_atom": 0}, {"order": "spins opposed in half of the Ru–Ru pairs at 5.34 Å, half at 5.40 Å and none at 5.45 Å", "energy_meV_per_magnetic_atom": 11.2}, {"order": "spins opposed in none of the Ru–Ru pairs at 5.34 Å, half at 5.40 Å and none at 5.45 Å", "energy_meV_per_magnetic_atom": 15.0}, {"order": "spins opposed in all of the Ru–Ru pairs at 5.34 Å, all at 5.40 Å and none at 5.45 Å", "energy_meV_per_magnetic_atom": 23}]}, "ground_state": {"method": "r²SCAN", "program": "dft", "energy_above_hull_meV_per_atom": 42}, "notes_on_the_results": {"notes": ["By their coarse meshes of k-points, the list's energies can be several meV off.", "This is the lowest state found from ten collinear starts. The list's distances and energies, per Ru, are from rougher runs with fewer k-points, on the structure relaxed from parallel spins. With the two compared states relaxed and with the full k-points, the best other state of short period (spins opposed in all of the pairs at 5.34 Å, all at 5.40 Å and none at 5.45 Å) lies 11.8 meV per Ru higher. An order that turns over less often, as with two layers up and two down, or unevenly, as with one spin in four, lies closer to parallel spins, at +8.8 meV per Ru with the full k-points, but isn't counted as the best other state. The list leaves out further states, from +27 up.", "It is a half-metal, with its gap in the minority spin.", "The ground state leaves out spin–orbit coupling, which is strong on Ru, and can change or remove the moments, and with them the order and any gap."]}}